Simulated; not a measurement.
{"formula": "Na2Ti3O7", "space_group": "P2_1/m", "property": "the band gap in LAK, TASK, mTASK or HLE17, semilocal stand-ins for a hybrid", "method": {"name": "a meta-GGA made for gaps, starting from the crystal as relaxed in r²SCAN", "program": "VASP 6.6.1", "settings": {"functional": "LAK"}, "run_in": "LAK", "in_general": "Each meta-GGA is self-consistent on the ground state's structure and magnetic order, without spin–orbit coupling. In our tests against measured gaps, mean errors for s–p semiconductors and wide-gap insulators were: TASK +0.1 and −0.5 eV, mTASK +0.4 and +0.5, LAK −0.2 and −2.4, HLE17 −0.3 and −1.7, and r²SCAN −0.6 and −2.5. All were low for oxides with empty d shells, and TASK averaged −0.7 in oxides and fluorides. VASP gives the levels, and our own scripts find the band edges. Any check in GPAW calls Libxc through a wrapper of our own for LAK and HLE17, and makes some of its PAW files afresh."}, "structure": {"cell": {"a": 8.551, "b": 3.784, "c": 9.137, "beta": 101.72}, "sites": [["Na", "2e", -0.0015, 0.25, 0.1585], ["Na", "2e", 0.1811, 0.25, 0.5854], ["Ti", "2e", 0.5313, 0.25, 0.2802], ["Ti", "2e", 0.6473, 0.25, 0.985], ["Ti", "2e", 0.7496, 0.25, 0.6763], ["O", "2e", 0.3034, 0.25, 0.3171], ["O", "2e", 0.415, 0.25, 0.0436], ["O", "2e", 0.5153, 0.25, 0.7535], ["O", "2e", 0.6497, 0.25, 0.4626], ["O", "2e", 0.7189, 0.25, 0.1876], ["O", "2e", 0.8255, 0.25, 0.9087], ["O", "2e", 0.9445, 0.25, 0.6532]], "relaxed_in": "r²SCAN", "starting_structure": "a measured one from the Crystallography Open Database"}, "values": {"band_gap_in_LAK_in_eV": 3.7, "excess_of_the_least_direct_gap_over_the_band_gap_in_LAK_in_eV": 0.02}, "notes_on_the_results": {"notes": ["Band gap in LAK, by VASP, on the structure that r²SCAN gave: 3.70 eV, indirect, from a point near k = (0.47, 0.4, −0.33) to the zone-boundary point k = (0, 0, 0.5). The least direct gap is 3.72 eV, at Γ. Here k is in the reciprocal axes of the conventional cell.", "Band gap in r²SCAN itself, by our DFT code in the ground state: 3.57 eV, indirect, from Γ to the zone-boundary point k = (0, 0, 0.5)."]}, "run_times": {"this_calculation": ["VASP, LAK ground state and band-edge search (24 atoms, 36 k-points): 15 min on 16 vCPUs (Intel Xeon)."]}}